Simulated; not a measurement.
{"material": "Pm-3m NiAl(110) on Fm-3m NiSi₂(110)", "family": "joints between two conductors", "design": {"substrate": "NiSi2", "film": "NiAl", "fit": 1}, "method": "One abrupt interface between two stoichiometric slabs in vacuum, at 0 K, with the film strained to the substrate. Each crystal was relaxed beforehand in r²SCAN+rVV10 in VASP. The learned potential PET-MAD ranked its faces and endings, and with D3 chose the arrangement, and but for a ferromagnet set the film's thinning and inner displacements and each slab's far face, which DFT holds as they are. r²SCAN+rVV10 in our DFT code (PAW, 480 eV, dipole correction) relaxed up to 6 Å on each side of the interface, and the same atoms of each slab alone, for up to three pairs of endings. The values are those of the pair with the highest work of separation less what its two cuts cost in the potential.", "check_against_measurements": {"summary": "The works were compared with published values for 30 pairs. The 6 pairs of solid elements, whose values rest on estimated surface energies, were 0.27 J/m² off (root mean square), but the 24 of a metal on a carbide, nitride or boride, mostly measured as liquid drops and then raised by 28% (the median by which the solid metals' calculated surface energies exceed their liquids' measured surface tensions), were 1.3 J/m² too high on average, and their differences hardly beat predicting none (1.15 against 1.26 J/m²). The work functions of 41 faces, nearly all of elements, were 0.31 eV off, and 0.11 eV too low on average. Works between other compounds, and the distance, are unchecked. About a fifth of the library was added after this comparison: most of its magnets, ordered alloys and semimetals, every crystal of over 24 atoms, and those with Pr, Nd or a noble gas.", "properties": {"work of separation": {"bar": "missed, with an error in a change of 1.18 J/m², against a bar of 0.45 and 1.44 for predicting no change", "least_change_taken_as_resolved": "1.45 J/m²"}, "contact potential": {"bar": "missed, with an error in a change of 0.41 eV, against a bar of 0.30 and 0.82 for predicting no change", "least_change_taken_as_resolved": "0.45 eV"}}}, "warnings": ["Nothing tests whether the two crystals would react, or whether this interface could be grown. Other faces, endings or oxygen contents can give very different values."], "substrate": {"formula": "NiSi2", "space_group": "Fm-3m", "lattice_lengths_A": [5.375, 5.375, 5.375], "face": "(110)", "cells_in_the_ending": 1, "outer_planes_before_relaxing": "NiSi₂, NiSi₂ at 1.9 Å", "bare_work_function_eV": 4.72}, "film": {"formula": "NiAl", "space_group": "Pm-3m", "lattice_lengths_A": [2.857, 2.857, 2.857], "face": "(110)", "cells_in_the_ending": 1, "outer_planes_before_relaxing": "NiAl, NiAl at 2.0 Å", "bare_work_function_eV": 4.85}, "fit": "11 cells of NiAl(110) on 6 of NiSi₂(110), with [1-13] along [1-1-1], in 122.6 Å² and 258 atoms; the film is strained by −1.8% and −1.8% in the plane and +1.1% along its normal", "values": {"work_of_separation_J_per_m2": 2.51, "shortest_distance_across_A": 2.22, "contact_potential_eV": 0.13}, "standard_errors": {}, "definitions": {"work_of_separation_J_per_m2": "The energy to part the interface into two relaxed slabs, with the film still strained.", "shortest_distance_across_A": "The shortest distance between an atom of the substrate and one of the film.", "contact_potential_eV": "The film's work function less the substrate's, on the bare faces that join."}, "search": ["the learned potential PET-MAD, with D3's dispersion, relaxed 32 placings, and has a work of separation of 2.66 J/m² for this one", "NiSi₂ ends, before relaxing and in one cell of its face, in NiSi₂, NiSi₂ at 1.9 Å", "NiAl ends, before relaxing and in one cell of its face, in NiAl, NiAl at 2.0 Å"], "other_endings": [], "bonding": "shortest distance across 2.22 Å (Ni–Si, the film's atom first); contacts within 1.17 times their covalent radii and 0.7 Å of both atoms' shortest: Ni–Si 10.6 per nm² at 2.22–2.72 Å, Al–Si 7.3 per nm² at 2.41–2.66 Å, Al–Ni 4.9 per nm² at 2.44–2.76 Å, Ni–Ni 5.7 per nm² at 2.46–2.74 Å", "structure": {"cell_A": [[7.601, 5.375, 0.0], [-7.601, 10.749, 0.0], [0.0, 0.0, 38.4]], "symbols": "Ni Si Si Ni Si Si Ni Si Si Ni Si Si Ni Si Si Ni Si Si Ni Si Si Ni Si Si Ni Si Si Ni Si Si Ni Si Si Ni Si Si Ni Si Si Ni Si Si Ni Si Si Ni Si Si Ni Si Si Ni Si Si Ni Si Si Ni Si Si Ni Si Si Ni Si Si Ni Si Si Ni Si Si Ni Si Si Ni Si Si Ni Si Si Ni Si Si Ni Si Si Ni Si Si Ni Si Si Ni Si Si Ni Si Si Ni Si Si Ni Si Si Ni Si Si Ni Si Si Ni Si Si Ni Si Si Ni Si Si Ni Si Si Ni Si Si Ni Al Ni Al Ni Al Ni Al Ni Al Ni Al Ni Al Ni Al Ni Al Ni Al Ni Al Ni Al Ni Al Ni Al Ni Al Ni Al Ni Al Ni Al Ni Al Ni Al Ni Al Ni Al Ni Al Ni Al Ni Al Ni Al Ni Al Ni Al Ni Al Ni Al Ni Al Ni Al Ni Al Ni Al Ni Al Ni Al Ni Al Ni Al Ni Al Ni Al Ni Al Ni Al Ni Al Ni Al Ni Al Ni Al Ni Al Ni Al Ni Al Ni Al Ni Al Ni Al Ni Al Ni Al Ni Al Ni Al Ni Al Ni Al Ni Al Ni Al Ni Al Ni Al Ni Al Ni Al Ni Al Ni Al", "substrate_atoms": 126, "positions_from_the_learned_potential_A": [[-3.8, 5.38, 7.44], [-1.9, 6.8, 7.33], [-1.9, 9.33, 7.33], [-1.9, 8.06, 9.38], [-3.8, 9.4, 9.23], [-3.8, 6.73, 9.23], [-3.8, 5.38, 11.17], [-1.9, 6.7, 11.18], [-1.9, 9.42, 11.18], [-1.9, 8.06, 13.06], [-3.8, 9.41, 13.06], [-3.8, 6.72, 13.06], [3.79, 10.76, 14.95], [-1.9, 6.71, 14.95], [-1.9, 9.39, 14.96], [-1.91, 8.01, 16.85], [-3.79, 9.37, 16.85], [-3.83, 6.73, 16.87], [3.72, 10.75, 18.69], [-1.96, 6.75, 18.87], [-1.8, 9.35, 18.76], [-3.8, 10.75, 7.44], [-1.9, 12.18, 7.33], [-1.9, 14.7, 7.33], [-1.9, 13.44, 9.38], [3.8, 4.03, 9.23], [-3.8, 12.1, 9.23], [-3.8, 10.75, 11.17], [-1.9, 12.08, 11.18], [5.7, 4.05, 11.18], [-1.9, 13.44, 13.06], [3.8, 4.03, 13.06], [-3.8, 12.09, 13.06], [-3.79, 10.75, 14.94], [-1.89, 12.09, 14.95], [-1.9, 14.78, 14.96], [-1.9, 13.43, 16.85], [3.8, 4.03, 16.88], [-3.78, 12.06, 16.84], [-3.79, 10.64, 18.67], [-1.92, 11.97, 18.7], [-1.84, 14.81, 18.73], [0.0, 0.0, 7.44], [1.9, 1.43, 7.33], [1.9, 3.95, 7.33], [1.9, 2.69, 9.38], [0.0, 4.03, 9.23], [0.0, 1.35, 9.23], [-0.0, 0.0, 11.17], [-5.7, 12.08, 11.18], [1.9, 4.05, 11.18], [1.9, 2.69, 13.06], [0.0, 4.03, 13.06], [-0.0, 1.34, 13.06], [-0.0, 16.12, 14.94], [-5.7, 12.08, 14.93], [1.91, 4.04, 14.93], [1.92, 2.69, 16.77], [0.01, 4.03, 16.81], [0.0, 1.39, 16.8], [0.02, 0.13, 18.63], [-5.55, 12.05, 18.61], [1.77, 3.94, 18.72], [0.0, 5.38, 7.44], [1.9, 6.8, 7.33], [1.9, 9.33, 7.33], [1.9, 8.06, 9.38], [0.0, 9.4, 9.23], [0.0, 6.73, 9.23], [-0.0, 5.38, 11.17], [1.9, 6.7, 11.18], [1.9, 9.42, 11.18], [1.9, 8.06, 13.06], [-0.0, 9.41, 13.06], [-0.0, 6.72, 13.06], [-0.0, 5.37, 14.93], [1.91, 6.7, 14.93], [1.9, 9.41, 14.93], [1.93, 8.05, 16.77], [-0.0, 9.35, 16.79], [0.01, 6.73, 16.82], [0.02, 5.41, 18.62], [1.91, 6.78, 18.66], [1.92, 9.37, 18.67], [0.0, 10.75, 7.44], [1.9, 12.18, 7.33], [-5.7, 9.33, 7.33], [-5.7, 8.06, 9.38], [0.0, 14.78, 9.23], [0.0, 12.1, 9.23], [-0.0, 10.75, 11.17], [1.9, 12.08, 11.18], [-5.7, 9.42, 11.18], [1.9, 13.44, 13.06], [-0.0, 14.78, 13.06], [-0.0, 12.09, 13.06], [-0.0, 10.74, 14.93], [1.89, 12.1, 14.95], [-5.7, 9.42, 14.95], [-5.71, 8.1, 16.82], [-0.0, 14.81, 16.87], [0.0, 12.1, 16.82], [0.03, 10.69, 18.54], [1.8, 12.13, 18.67], [-5.81, 9.34, 18.84], [3.8, 5.38, 7.44], [5.7, 6.8, 7.33], [-1.9, 3.95, 7.33], [-1.9, 2.69, 9.38], [3.8, 9.4, 9.23], [3.8, 6.73, 9.23], [3.8, 5.38, 11.17], [5.7, 6.7, 11.18], [-1.9, 4.05, 11.18], [-1.9, 2.69, 13.06], [3.8, 9.41, 13.06], [3.8, 6.72, 13.06], [3.81, 5.37, 14.96], [5.7, 6.71, 14.94], [-1.91, 4.04, 14.93], [5.68, 8.07, 16.8], [3.79, 9.43, 16.83], [3.81, 6.68, 16.89], [3.76, 5.33, 18.76], [5.71, 6.78, 18.75], [-1.91, 4.16, 18.56], [2.14, 2.88, 30.91], [-4.42, 11.43, 31.07], [-3.73, 12.65, 28.92], [1.45, 1.66, 28.97], [2.14, 2.88, 26.93], [-4.42, 11.43, 26.92], [-3.73, 12.65, 24.86], [1.45, 1.66, 24.89], [2.13, 2.89, 22.91], [-4.42, 11.45, 22.83], [-3.79, 12.49, 20.48], [1.4, 1.71, 20.9], [-1.31, 4.84, 30.91], [-0.28, 2.64, 31.07], [0.41, 3.86, 28.92], [-2.0, 3.61, 28.97], [-1.31, 4.83, 26.93], [-0.28, 2.64, 26.92], [0.4, 3.86, 24.88], [-2.01, 3.61, 24.89], [-1.32, 4.83, 22.84], [-0.28, 2.65, 22.83], [0.45, 3.91, 20.71], [-2.01, 3.54, 20.89], [-3.39, 9.23, 30.91], [-2.35, 7.04, 31.07], [-1.66, 8.26, 28.92], [-4.08, 8.01, 28.97], [-3.39, 9.23, 26.93], [-2.35, 7.03, 26.92], [-1.66, 8.26, 24.89], [-4.08, 8.01, 24.91], [-3.39, 9.23, 22.91], [-2.34, 7.04, 22.9], [-1.68, 8.21, 20.73], [-4.05, 8.0, 20.88], [-6.84, 11.19, 30.91], [-5.8, 8.99, 31.07], [-5.11, 10.21, 28.92], [0.07, 15.34, 28.97], [-6.84, 11.19, 26.93], [-5.8, 8.99, 26.92], [-5.12, 10.22, 24.89], [0.07, 15.34, 24.89], [-6.84, 11.18, 22.83], [-5.81, 8.98, 22.86], [-5.09, 10.15, 20.88], [0.05, 15.3, 20.85], [4.91, 7.77, 30.91], [5.94, 5.57, 31.07], [-0.97, 1.41, 28.92], [4.21, 6.55, 28.97], [4.91, 7.77, 26.93], [5.94, 5.57, 26.92], [-0.97, 1.42, 24.89], [4.21, 6.54, 24.9], [4.89, 7.75, 22.88], [5.94, 5.57, 22.87], [-0.95, 1.36, 20.83], [4.19, 6.58, 20.86], [-4.77, 6.79, 30.91], [3.87, 9.97, 31.07], [-3.04, 5.81, 28.92], [2.14, 10.94, 28.97], [-4.77, 6.79, 26.93], [3.87, 9.96, 26.92], [-3.04, 5.8, 24.91], [2.14, 10.94, 24.9], [-4.76, 6.8, 22.9], [3.86, 9.95, 22.85], [-2.99, 5.86, 20.94], [2.16, 10.96, 20.91], [-0.62, 14.12, 30.91], [0.41, 11.92, 31.07], [1.1, 13.14, 28.92], [-1.31, 12.9, 28.97], [-0.62, 14.12, 26.93], [0.41, 11.92, 26.92], [1.11, 13.14, 24.88], [-1.31, 12.9, 24.9], [-0.64, 14.12, 22.87], [0.43, 11.95, 22.86], [1.21, 13.17, 20.66], [-1.32, 12.95, 20.88], [3.52, 5.32, 30.91], [-3.04, 13.88, 31.07], [5.25, 4.35, 28.92], [2.83, 4.1, 28.97], [3.52, 5.32, 26.93], [-3.04, 13.87, 26.92], [5.25, 4.35, 24.9], [2.83, 4.11, 24.9], [3.52, 5.32, 22.86], [-3.06, 13.83, 22.84], [5.19, 4.34, 20.87], [2.88, 4.06, 20.9], [1.45, 9.72, 30.91], [2.49, 7.52, 31.07], [3.18, 8.74, 28.92], [0.76, 8.5, 28.97], [1.45, 9.72, 26.93], [2.49, 7.52, 26.92], [3.18, 8.74, 24.87], [0.76, 8.5, 24.9], [1.44, 9.73, 22.86], [2.49, 7.54, 22.82], [3.11, 8.81, 20.67], [0.71, 8.54, 20.82], [-2.0, 11.68, 30.91], [-0.97, 9.48, 31.07], [-0.28, 10.7, 28.92], [-2.7, 10.45, 28.97], [-2.0, 11.67, 26.93], [-0.97, 9.48, 26.92], [-0.27, 10.7, 24.9], [-2.69, 10.46, 24.9], [-1.98, 11.67, 22.87], [-0.97, 9.47, 22.88], [-0.32, 10.75, 20.94], [-2.71, 10.42, 20.93], [0.07, 7.28, 30.91], [1.11, 5.08, 31.07], [1.8, 6.3, 28.92], [-0.62, 6.06, 28.97], [0.07, 7.28, 26.93], [1.11, 5.08, 26.92], [1.8, 6.3, 24.88], [-0.62, 6.06, 24.89], [0.08, 7.3, 22.87], [1.1, 5.08, 22.85], [1.81, 6.32, 20.81], [-0.59, 6.06, 20.91]], "relaxed_positions_A": [[-3.8, 5.38, 7.44], [-1.9, 6.8, 7.33], [-1.9, 9.33, 7.33], [-1.9, 8.06, 9.38], [-3.8, 9.4, 9.23], [-3.8, 6.73, 9.23], [-3.8, 5.38, 11.17], [-1.9, 6.7, 11.18], [-1.9, 9.42, 11.18], [-1.9, 8.06, 13.06], [-3.8, 9.41, 13.06], [-3.8, 6.72, 13.06], [3.8, 10.78, 14.94], [-1.89, 6.72, 14.96], [-1.9, 9.38, 14.98], [-1.89, 8.02, 16.86], [-3.78, 9.37, 16.85], [-3.82, 6.74, 16.88], [3.74, 10.79, 18.69], [-1.96, 6.78, 18.92], [-1.81, 9.35, 18.81], [-3.8, 10.75, 7.44], [-1.9, 12.18, 7.33], [-1.9, 14.7, 7.33], [-1.9, 13.44, 9.38], [3.8, 4.03, 9.23], [-3.8, 12.1, 9.23], [-3.8, 10.75, 11.17], [-1.9, 12.08, 11.18], [5.7, 4.05, 11.18], [-1.9, 13.44, 13.06], [3.8, 4.03, 13.06], [-3.8, 12.09, 13.06], [-3.78, 10.75, 14.94], [-1.88, 12.1, 14.97], [-1.89, 14.76, 14.98], [-1.87, 13.42, 16.88], [3.83, 4.02, 16.87], [-3.78, 12.05, 16.86], [-3.78, 10.63, 18.68], [-1.9, 11.95, 18.73], [-1.81, 14.81, 18.76], [0.0, 0.0, 7.44], [1.9, 1.43, 7.33], [1.9, 3.95, 7.33], [1.9, 2.69, 9.38], [0.0, 4.03, 9.23], [0.0, 1.35, 9.23], [-0.0, 0.0, 11.17], [-5.7, 12.08, 11.18], [1.9, 4.05, 11.18], [1.9, 2.69, 13.06], [0.0, 4.03, 13.06], [0.0, 1.34, 13.06], [-0.01, 16.11, 14.94], [-5.69, 12.08, 14.95], [1.93, 4.05, 14.94], [1.94, 2.7, 16.78], [0.04, 4.07, 16.84], [0.02, 1.39, 16.81], [0.07, 0.14, 18.66], [-5.51, 12.08, 18.66], [1.79, 3.98, 18.72], [0.0, 5.38, 7.44], [1.9, 6.8, 7.33], [1.9, 9.33, 7.33], [1.9, 8.06, 9.38], [0.0, 9.4, 9.23], [0.0, 6.73, 9.23], [-0.0, 5.38, 11.17], [1.9, 6.7, 11.18], [1.9, 9.42, 11.18], [1.9, 8.06, 13.06], [0.0, 9.41, 13.06], [0.0, 6.72, 13.06], [0.01, 5.37, 14.93], [1.92, 6.7, 14.94], [1.92, 9.41, 14.95], [1.97, 8.05, 16.79], [0.03, 9.35, 16.82], [0.03, 6.74, 16.83], [0.05, 5.48, 18.66], [2.0, 6.79, 18.73], [1.96, 9.37, 18.7], [0.0, 10.75, 7.44], [1.9, 12.18, 7.33], [-5.7, 9.33, 7.33], [-5.7, 8.06, 9.38], [0.0, 14.78, 9.23], [0.0, 12.1, 9.23], [-0.0, 10.75, 11.17], [1.9, 12.08, 11.18], [-5.7, 9.42, 11.18], [1.9, 13.44, 13.06], [0.0, 14.78, 13.06], [0.0, 12.09, 13.06], [0.01, 10.73, 14.94], [1.89, 12.11, 14.96], [-5.69, 9.42, 14.95], [-5.71, 8.11, 16.82], [0.01, 14.83, 16.9], [0.01, 12.08, 16.84], [0.06, 10.67, 18.58], [1.82, 12.15, 18.69], [-5.81, 9.32, 18.88], [3.8, 5.38, 7.44], [5.7, 6.8, 7.33], [-1.9, 3.95, 7.33], [-1.9, 2.69, 9.38], [3.8, 9.4, 9.23], [3.8, 6.73, 9.23], [3.8, 5.38, 11.17], [5.7, 6.7, 11.18], [-1.9, 4.05, 11.18], [-1.9, 2.69, 13.06], [3.8, 9.41, 13.06], [3.8, 6.72, 13.06], [3.83, 5.38, 14.95], [5.72, 6.73, 14.97], [-1.91, 4.05, 14.95], [5.71, 8.09, 16.84], [3.82, 9.45, 16.85], [3.84, 6.68, 16.91], [3.8, 5.3, 18.74], [5.72, 6.75, 18.77], [-1.86, 4.19, 18.64], [2.11, 2.87, 31.0], [-4.45, 11.42, 31.16], [-3.76, 12.64, 29.01], [1.42, 1.65, 29.06], [2.11, 2.87, 27.02], [-4.45, 11.42, 27.01], [-3.75, 12.64, 24.94], [1.42, 1.64, 24.96], [2.1, 2.88, 22.96], [-4.45, 11.44, 22.89], [-3.87, 12.48, 20.53], [1.34, 1.69, 20.96], [-1.34, 4.83, 31.0], [-0.31, 2.63, 31.16], [0.38, 3.85, 29.01], [-2.03, 3.6, 29.06], [-1.34, 4.82, 27.02], [-0.31, 2.63, 27.01], [0.38, 3.84, 24.95], [-2.04, 3.6, 24.96], [-1.37, 4.83, 22.91], [-0.32, 2.64, 22.89], [0.42, 3.91, 20.7], [-2.06, 3.54, 20.95], [-3.42, 9.22, 31.0], [-2.38, 7.03, 31.16], [-1.69, 8.24, 29.01], [-4.11, 8.0, 29.06], [-3.41, 9.22, 27.02], [-2.38, 7.02, 27.01], [-1.69, 8.25, 24.96], [-4.1, 8.0, 24.98], [-3.41, 9.22, 22.95], [-2.37, 7.03, 22.96], [-1.72, 8.23, 20.8], [-4.08, 8.0, 20.92], [-6.87, 11.18, 31.0], [-5.83, 8.98, 31.16], [-5.14, 10.2, 29.01], [0.04, 15.33, 29.06], [-6.87, 11.18, 27.02], [-5.83, 8.98, 27.01], [-5.15, 10.2, 24.96], [0.04, 15.33, 24.96], [-6.87, 11.16, 22.9], [-5.84, 8.98, 22.92], [-5.13, 10.15, 20.91], [0.01, 15.28, 20.89], [4.88, 7.76, 31.0], [5.91, 5.56, 31.16], [-1.0, 1.4, 29.01], [4.18, 6.54, 29.06], [4.88, 7.76, 27.02], [5.91, 5.56, 27.01], [-1.0, 1.4, 24.97], [4.18, 6.53, 24.96], [4.86, 7.74, 22.92], [5.9, 5.55, 22.92], [-1.0, 1.36, 20.86], [4.15, 6.55, 20.88], [-4.8, 6.78, 31.0], [3.84, 9.96, 31.16], [-3.07, 5.8, 29.01], [2.11, 10.93, 29.06], [-4.8, 6.78, 27.02], [3.84, 9.95, 27.01], [-3.07, 5.79, 24.97], [2.12, 10.93, 24.97], [-4.79, 6.79, 22.94], [3.82, 9.94, 22.91], [-3.03, 5.86, 20.99], [2.14, 10.94, 20.93], [-0.65, 14.11, 31.0], [0.38, 11.91, 31.16], [1.08, 13.13, 29.01], [-1.34, 12.89, 29.06], [-0.65, 14.11, 27.02], [0.39, 11.91, 27.01], [1.09, 13.13, 24.95], [-1.34, 12.89, 24.97], [-0.66, 14.11, 22.92], [0.41, 11.94, 22.91], [1.18, 13.14, 20.71], [-1.37, 12.92, 20.92], [3.49, 5.31, 31.0], [-3.07, 13.87, 31.16], [5.22, 4.34, 29.01], [2.8, 4.09, 29.06], [3.5, 5.31, 27.02], [-3.07, 13.86, 27.01], [5.22, 4.34, 24.98], [2.8, 4.09, 24.97], [3.49, 5.31, 22.91], [-3.09, 13.83, 22.89], [5.17, 4.33, 20.9], [2.85, 4.05, 20.94], [1.42, 9.71, 31.0], [2.46, 7.51, 31.16], [3.15, 8.73, 29.01], [0.73, 8.49, 29.06], [1.42, 9.71, 27.02], [2.46, 7.51, 27.01], [3.14, 8.73, 24.94], [0.73, 8.49, 24.97], [1.41, 9.72, 22.92], [2.45, 7.52, 22.9], [3.05, 8.75, 20.72], [0.67, 8.54, 20.87], [-2.03, 11.67, 31.0], [-1.0, 9.47, 31.16], [-0.31, 10.69, 29.01], [-2.72, 10.44, 29.06], [-2.03, 11.66, 27.02], [-1.0, 9.47, 27.01], [-0.3, 10.69, 24.96], [-2.72, 10.45, 24.97], [-2.0, 11.66, 22.94], [-1.0, 9.46, 22.94], [-0.34, 10.72, 21.0], [-2.75, 10.43, 20.97], [0.04, 7.27, 31.0], [1.08, 5.07, 31.16], [1.77, 6.29, 29.01], [-0.65, 6.05, 29.06], [0.04, 7.27, 27.02], [1.08, 5.07, 27.01], [1.77, 6.29, 24.95], [-0.65, 6.04, 24.96], [0.04, 7.29, 22.91], [1.06, 5.06, 22.9], [1.73, 6.34, 20.89], [-0.63, 6.05, 20.96]], "largest_force_eV_per_A": 0.021}, "run_times": ["structure search with the learned potential PET-MAD and D3 (258 atoms): 380 s on 16 vCPUs (AMD EPYC).", "r²SCAN+rVV10 relaxation of a slab in our DFT code, 3 runs (126 to 258 atoms): 85 to 638 s each on 16 vCPUs (AMD EPYC).", "r²SCAN+rVV10 single point of a slab in our DFT code (258 atoms): 412 s on 60 vCPUs (AMD EPYC).", "r²SCAN+rVV10 single point of a slab in our DFT code, 2 runs (126 to 132 atoms): 88 to 198 s each on 16 vCPUs (AMD EPYC)."]}